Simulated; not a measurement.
{"formula": "C16H10ClCuN5O", "space_group": "P-1", "property": "relaxed structure and formation energy", "method": {"name": "r²SCAN+rVV10", "program": "dft", "known_error": "On molecular and organic crystals with hydrogen in our tests, none with a Hubbard U, it put 14 formation energies 0.1 eV per atom below their measured enthalpies, and made volumes 5% too small, on average. Its competing phases and elements may have used any of our builds. Put on one zero, their energies agreed within 0.13 meV per atom in nine of ten, but about one magnetic run in fifty ended in another state."}, "notes": ["The hull is built from a list of measured and predicted phases of these elements, in the same method. Most of those were relaxed by a learned potential and then loosely by DFT, which in a few left the potential's cell as it was.", "In our tests the cohesive energies of 22 transition metals missed by 0.4 eV per atom on average, and a compound carries its elements' errors in proportion.", "The formation energy leaves out zero-point energy, which matters with so much hydrogen.", "The cohesive energy is relative to free atoms, and not to free molecules.", "An organic compound can lie far above the hull and still keep, since its bonds change only over high barriers.", "The groups are judged by their atoms' distances, and leave out bonds to metals.", "A label such as C1 counts that element's sites, in the structure's order.", "The formation energy is relative to fcc Cu, graphite, O₂ molecules, N₂ molecules, H₂ molecules and Cl₂ molecules.", "Our list of phases has no other structure of this formula, so none was compared.", "r²SCAN makes azides too stable beside N₂. In our tests without dispersion, 11 metal azides all came out below their measured formation enthalpies (Gray and Waddington, 1956, Proc. R. Soc. Lond. A 235, 106), by 0.5 to 1.1 eV for each N₃ group. So an azide can seem stable though the real one would release energy by giving off N₂.", "r²SCAN binds monovalent Cu in oxides too weakly against divalent Cu and the metal, by about 0.1 eV for each Cu atom in our test against measurement. So it makes Cu₂O unstable against CuO and Cu, though the real one is stable.", "Without a U, the gap in r²SCAN+rVV10 of a compound with moments on an open d shell can be several times too narrow.", "r²SCAN+rVV10 can choose the wrong magnetic order, or give one to a crystal that really has none."], "values": {"formation_energy_eV_per_atom": 0.017, "energy_above_hull_meV_per_atom": 311, "cohesive_energy_eV_per_atom": 5.25, "band_gap_eV": 1.42, "gap_is_direct": false, "least_direct_gap_eV": 1.45, "density_g_per_cm3": 1.85, "volume_Å3_per_atom": 10.23, "magnetic_order": "antiferromagnetic", "kind_of_order_is_decided_in_this_method": true, "net_moment_μB_per_formula_unit": 0.0, "covalent_groups_of_non_metals_per_formula_unit": {"C16H10ClN2O": 1, "N3": 1}, "dimensions_of_bonding": 0, "is_polar": false, "nearest_neighbours_Å": {"C–H": 1.08, "N–N": 1.16, "C–O": 1.29, "C–N": 1.3, "C–C": 1.37, "C–Cl": 1.75, "Cu–O": 1.89}, "neighbours": {"Cu": "1 O at 1.89 Å and 3 N (1 at 1.95, 1 at 1.96 and 1 at 1.98 Å) [CuON₃ square, angles 83 to 94°]", "C1 and C12": "1 H at 1.08 to 1.09 Å, 1 N at 1.30 to 1.32 Å and 1 C at 1.40 to 1.42 Å (N–C–C 122 to 125°)", "C2, C3, C5, C6, C11, C14, C15 and C16": "1 H at 1.08 Å and 2 C at 1.37 to 1.42 Å (C–C–C 119 to 122°)", "C4": "1 O at 1.29 Å and 2 C at 1.42 and 1.43 Å", "C7 and C10": "1 N at 1.36 to 1.40 Å and 2 C at 1.38 to 1.42 Å", "C8 and C9": "3 C at 1.41 to 1.43 Å", "C13": "2 C at 1.37 and 1.40 Å (121° apart) and 1 Cl at 1.75 Å", "O": "1 C at 1.29 Å and 1 Cu at 1.89 Å (C–O–Cu 127°)", "N1": "2 N at 1.16 and 1.19 Å (176° apart)", "N2": "1 N at 1.19 Å and 1 Cu at 1.96 Å (N–N–Cu 119°)", "N3": "1 N at 1.16 Å", "N4 and N5": "2 C at 1.30 to 1.40 Å (120 to 122° apart) and 1 Cu at 1.95 to 1.98 Å", "H1, H2, H3, H4, H5, H6, H7, H8, H9 and H10": "1 C at 1.08 to 1.09 Å", "Cl": "1 C at 1.75 Å"}, "lowest_mixture_of_other_formulas": [{"formula": "C", "share_of_atoms": 0.412}, {"formula": "C3H6N6", "space_group": "P2_1/c", "share_of_atoms": 0.221, "formation_energy_eV_per_atom": -0.23}, {"formula": "NH4Cl", "space_group": "P-43m", "share_of_atoms": 0.176, "formation_energy_eV_per_atom": -0.706, "structure_is_from": "the Materials Project"}, {"formula": "NH4CH2O2N", "space_group": "Ibam", "share_of_atoms": 0.162, "formation_energy_eV_per_atom": -0.731, "structure_is_from": "the Materials Project"}, {"formula": "Cu", "share_of_atoms": 0.029}], "energy_above_that_mixture_meV_per_atom": 311}, "structure": {"cell": {"a": 7.682, "b": 9.269, "c": 11.693, "alpha": 97.72, "beta": 109.5, "gamma": 111.88}, "sites": [["Cu", "2i", 0.1916, 0.032, 0.2138], ["C", "2i", 0.1964, 0.202, 0.4506], ["C", "2i", 0.1948, 0.7505, 0.907], ["C", "2i", 0.2019, 0.3336, 0.5293], ["C", "2i", 0.2097, 0.8872, 0.9877], ["C", "2i", 0.2374, 0.4754, 0.4966], ["C", "2i", 0.2386, 0.7598, 0.8027], ["C", "2i", 0.2674, 0.3507, 0.3137], ["C", "2i", 0.27, 0.4876, 0.3858], ["C", "2i", 0.2737, 0.0375, 0.9568], ["C", "2i", 0.2948, 0.3515, 0.1998], ["C", "2i", 0.2977, 0.6248, 0.3412], ["C", "2i", 0.3046, 0.1861, 0.032], ["C", "2i", 0.2981, 0.9074, 0.7731], ["C", "2i", 0.3156, 0.0435, 0.8481], ["C", "2i", 0.3195, 0.4877, 0.1581], ["C", "2i", 0.3191, 0.6226, 0.2288], ["O", "2i", 0.1653, 0.8687, 0.0839], ["N", "2i", 0.0542, 0.2631, 0.7725], ["N", "2i", 0.0771, 0.8694, 0.2932], ["N", "2i", 0.1845, 0.3931, 0.8311], ["N", "2i", 0.228, 0.2106, 0.3469], ["N", "2i", 0.2764, 0.2039, 0.1358], ["H", "2i", 0.1475, 0.636, 0.929], ["H", "2i", 0.1632, 0.0862, 0.4706], ["H", "2i", 0.1779, 0.3212, 0.6141], ["H", "2i", 0.2275, 0.6523, 0.7449], ["H", "2i", 0.2399, 0.579, 0.5539], ["H", "2i", 0.2954, 0.7294, 0.3935], ["H", "2i", 0.3303, 0.4891, 0.0682], ["H", "2i", 0.3283, 0.7251, 0.1918], ["H", "2i", 0.3553, 0.2915, -0.002], ["H", "2i", 0.3623, 0.1577, 0.8255], ["Cl", "2i", 0.3536, 0.9181, 0.6405]], "relaxed_in": "r²SCAN+rVV10", "before_relaxation": {"source": "a measured one from the Crystallography Open Database", "space_group": "P-1", "cell": {"a": 7.852, "b": 9.377, "c": 11.813, "alpha": 97.97, "beta": 108.63, "gamma": 111.11}, "sites": [["Cu", "2i", 0.186, 0.0246, 0.2112], ["C", "2i", 0.192, 0.1965, 0.4468], ["C", "2i", 0.1988, 0.7509, 0.9082], ["C", "2i", 0.2007, 0.328, 0.5247], ["C", "2i", 0.2115, 0.8848, 0.9879], ["C", "2i", 0.2349, 0.4654, 0.4936], ["C", "2i", 0.2421, 0.7601, 0.8052], ["C", "2i", 0.2596, 0.342, 0.3108], ["C", "2i", 0.2655, 0.4777, 0.383], ["C", "2i", 0.2708, 0.0316, 0.9572], ["C", "2i", 0.2862, 0.3424, 0.1975], ["C", "2i", 0.2946, 0.6132, 0.3395], ["C", "2i", 0.2961, 0.1773, 0.031], ["C", "2i", 0.2991, 0.9046, 0.7762], ["C", "2i", 0.3135, 0.0374, 0.8497], ["C", "2i", 0.3131, 0.4766, 0.1579], ["C", "2i", 0.3159, 0.6111, 0.229], ["O", "2i", 0.1681, 0.8666, 0.0843], ["N", "2i", 0.0542, 0.2627, 0.7715], ["N", "2i", 0.0753, 0.866, 0.2905], ["N", "2i", 0.1817, 0.3875, 0.8266], ["N", "2i", 0.2206, 0.2024, 0.3426], ["N", "2i", 0.2676, 0.1945, 0.1333], ["H", "2i", 0.16, 0.6537, 0.9262], ["H", "2i", 0.1653, 0.1019, 0.4689], ["H", "2i", 0.1829, 0.3205, 0.5982], ["H", "2i", 0.2335, 0.6702, 0.7547], ["H", "2i", 0.2383, 0.5521, 0.5448], ["H", "2i", 0.2993, 0.7042, 0.3859], ["H", "2i", 0.3295, 0.4784, 0.0834], ["H", "2i", 0.3327, 0.7007, 0.2003], ["H", "2i", 0.3362, 0.2672, 0.0036], ["H", "2i", 0.3519, 0.1329, 0.8291], ["Cl", "2i", 0.355, 0.9154, 0.6447]]}}, "measured": ["Measured at an unlisted temperature: a = 7.852 Å, b = 9.377 Å, c = 11.813 Å, α = 97.97°, β = 108.63° and γ = 111.11° (Bhaumik et al., CrystEngComm, 2015; COD 7220684). The relaxed volume is 5.5% smaller. In the measured cell, the relaxed fractional coordinates put every atom but H within 0.11 Å of its measured place, and every H within 0.28 Å. A measured place of H is often rough, above all where it was found with X-rays, which hardly see H and put it too near the atom that it is bonded to."], "notes_on_the_results": {"notes": ["DFT reaches this structure both by itself and after a learned potential has taken the relaxation's first steps. No distortion of lower symmetry was looked for, except any that an order of spins or orbitals brings, so the crystal may be unstable against one.", "Its volume ends 6% smaller than in the measured structure from which it began. The calculation leaves out thermal and zero-point expansion.", "The strongest bonds, judged by their lengths, form separate CuC₁₆ON₅H₁₀Cl groups, and the shortest contact between those is H–H at 2.29 Å. Between atoms other than H it is Cu–Cl at 3.15 Å.", "The band gap is indirect, from the zone-boundary point k = (0.5, −0.5, 0) to Γ. The least direct gap lies at Γ. Here k is in the reciprocal axes of the conventional cell."]}, "run_times": {"relaxation_and_ground_state": ["The learned potential PET-MAD, first guess at the structure, which DFT may not use (68 atoms): 31 s on 4 vCPUs (Intel Xeon).", "r²SCAN+rVV10 single point, 26 runs: from 8 s (68 atoms, 12 k-points, light settings) to 69 s (68 atoms, 12 k-points, spin-polarised) on 16 vCPUs (Intel Xeon), summing to 11 min.", "r²SCAN+rVV10 relaxation, 5 runs (68 atoms, spin-polarised): from 35 s (18 k-points, 2 steps) to 2.8 min (60 k-points, 2 steps) on 16 vCPUs (Intel Xeon), summing to 8.1 min.", "r²SCAN+rVV10 single point with band energies, 2 runs (68 atoms, 60 k-points, spin-polarised): 2.2 min (bands at 30 k-points) and 4.5 min (bands at 95 k-points) on 16 vCPUs (Intel Xeon).", "Together these used 7.0 vCPU-hours."]}}